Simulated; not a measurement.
{"material": "TiGa₃ on O-terminated diamond(001)", "family": "contacts to diamond", "design": {"semiconductor": "diamond", "face": "(001)", "contact": "TiGa3", "termination": "O"}, "name": "TiGa₃ on O-terminated diamond(001)", "semiconductor": "diamond", "semiconductor_face": "(001)", "contact": "TiGa3", "contact_structure": "relaxed from COD 1533859", "contact_space_group": "I4/mmm", "spin": "none, so any magnetic order is left out", "terminating_element": "O", "segregated_element": null, "method": "Periodic cells of alternating semiconductor and contact, each with two interfaces and its own orientation of the contact, which takes the strain. The learned potential PET-MAD chose each cell's endings and arrangement. Our DFT code then relaxed all but the semiconductor's middle in r²SCAN (PAW, 480 eV). A barrier joins r²SCAN's Fermi level to the bulk's HSE06 band edges through the electrostatic potential in that middle, with spin–orbit coupling in the valence edge. It and the interface energy are means of the cell's two interfaces. The interface energy is against the bulk semiconductor and the strained contact, whose strain energy is the learned potential's, at the chemical potentials given, which are in the middle of any range that is left free, and against the pure element for any added atoms. That with no reservoir has each cell at the potentials that favour it least, of those that the two crystals allow. A relaxation has settled once its forces are under 0.12 eV/Å and the next step promises under 0.03 eV, or once they are under 0.35 eV/Å and two steps have gained under 0.03 eV.", "check_against_measurements": {"summary": "This method failed its comparison with measurements on such contacts. Against published hole barriers of 38 contacts on bare or terminated diamond, it was 0.62 eV off (root mean square), and 0.31 eV too high on average. The difference between two contacts or terminations was 0.66 eV off, which ties with the 0.67 eV of predicting none. Compounds and interface energies are unchecked. That comparison came before terminated faces were made to keep their order, and a rerun of most of those cases was no better. The calculated gap is 5.30 eV, against a measured 5.47 (as quoted by Baumann and Nemanich, Journal of Applied Physics 83, 2072, 1998). So these values are this method's, and aren't known to be a real contact's.", "properties": {}}, "notes": ["with one cell, the barrier is that of the arrangement found, and another search could give a different one", "the interface energy includes the added atoms' binding, against their own gas or crystal, so it can be negative", "every interface is clean and at 0 K; the search lets the outer 3 to 4 Å of each crystal mix, which for a reactive metal can take up most or all of the contact, as that may be only 11 Å thick", "the search is short and can miss the lowest arrangement, and the barriers have no image lowering or band bending", "the k-mesh is shifted to leave out the zone's centre, so states at a band's very edge aren't sampled; a negative barrier means that the Fermi level lies in the band, and its size is rough", "VASP supplied the band edges' small steps from the k-mesh to the true extrema, and the spin–orbit shift", "each face has one terminating atom for each of its outer atoms, and the search favoured arrangements that keep that layer on it under the contact"], "electron_barrier_eV": 2.79, "hole_barrier_eV": 2.51, "hse06_band_gap_eV": 5.3, "interface_energy_J_per_m2": -4.94, "interface_energy_with_no_reservoir_J_per_m2": -4.43, "values_are": "means over the cells", "cells_without_a_result": 0, "barrier_standard_error_eV": 0.52, "barrier_standard_error_is": "from the 0.52 eV by which such a contact's cells usually scatter", "chemical_potentials_against_the_elements_eV": {"C": 0.0, "Ti": -0.8, "Ga": -0.27}, "cells": [{"contact_face": "(001)", "contact_strains_percent": [-5.3, -5.3], "area_angstrom2": 25.4, "formula": "C88Ga18O8Ti8", "electron_barrier_eV": 2.79, "hole_barrier_eV": 2.51, "interface_energy_J_per_m2": -4.94, "rough_electron_barriers_at_the_semiconductors_upper_and_lower_faces_from_the_field_in_its_middle_eV": [2.87, 2.71], "k_mesh": [6, 6, 1], "largest_force_eV_per_angstrom": 0.235, "relaxation_settled": true, "thickest_mixed_layer_angstrom": 0.0, "contact_atoms": 26, "contact_atoms_over_3.6_angstrom_from_the_semiconductors": 22, "structure_from_the_learned_potential": {"lattice_angstrom": [[5.035, 0.0, 0.0], [0.0, 5.035, 0.0], [2.269, -1.112, 37.951]], "species": ["Ga", "Ga", "Ga", "Ga", "Ti", "Ti", "O", "O", "O", "O", "C", "C", "C", "C", "C", "C", "C", "C", "C", "C", "C", "C", "C", "C", "C", "C", "C", "C", "C", "C", "C", "C", "C", "C", "C", "C", "C", "C", "C", "C", "C", "C", "C", "C", "C", "C", "C", "C", "C", "C", "C", "C", "C", "C", "C", "C", "C", "C", "C", "C", "C", "C", "C", "C", "C", "C", "C", "C", "C", "C", "C", "C", "C", "C", "C", "C", "C", "C", "C", "C", "C", "C", "C", "C", "C", "C", "C", "C", "C", "C", "C", "C", "C", "C", "C", "C", "C", "C", "O", "O", "O", "O", "Ti", "Ti", "Ga", "Ga", "Ga", "Ga", "Ga", "Ga", "Ti", "Ti", "Ga", "Ga", "Ga", "Ga", "Ga", "Ga", "Ti", "Ti", "Ga", "Ga"], "cartesian_positions_angstrom": [[3.778, 3.78, -13.331], [1.267, 1.26, -13.332], [1.264, 3.779, -13.332], [3.778, 1.259, -13.333], [0.003, 2.517, -11.157], [2.521, 5.038, -11.037], [1.224, 1.261, -10.149], [3.803, 1.271, -10.149], [3.804, 3.767, -10.158], [1.232, 3.772, -10.156], [4.212, 1.255, -8.815], [0.824, 3.784, -8.823], [0.821, 1.253, -8.814], [4.213, 3.786, -8.826], [1.185, 2.52, -8.012], [3.861, 2.526, -8.016], [3.855, -0.004, -8.011], [1.179, 5.035, -8.007], [2.526, 2.52, -7.202], [2.516, 5.035, -7.192], [0.005, 2.519, -7.038], [-0.002, 0.007, -7.034], [2.514, 3.773, -6.269], [2.52, 1.264, -6.273], [5.039, 1.263, -6.176], [-0.001, 3.781, -6.177], [1.274, 1.255, -5.336], [3.761, 3.78, -5.332], [3.767, 1.259, -5.334], [1.27, 3.777, -5.332], [1.269, 2.514, -4.452], [3.763, 2.518, -4.451], [3.767, 5.039, -4.449], [1.272, 0.0, -4.449], [2.518, 2.518, -3.561], [2.518, 0.0, -3.561], [0.0, 2.518, -3.561], [0.0, 0.0, -3.561], [2.518, 3.777, -2.67], [2.518, 1.259, -2.67], [0.0, 3.777, -2.67], [0.0, 1.259, -2.67], [3.777, 1.259, -1.78], [3.777, 3.777, -1.78], [1.259, 1.259, -1.78], [1.259, 3.777, -1.78], [3.777, 2.518, -0.89], [3.777, 5.036, -0.89], [1.259, 2.518, -0.89], [1.259, 5.036, -0.89], [0.0, 0.0, 0.0], [0.0, 2.518, 0.0], [2.518, 0.0, 0.0], [2.518, 2.518, 0.0], [0.0, 1.259, 0.89], [0.0, 3.777, 0.89], [2.518, 1.259, 0.89], [2.518, 3.777, 0.89], [1.259, 3.777, 1.78], [1.259, 1.259, 1.78], [3.777, 3.777, 1.78], [3.777, 1.259, 1.78], [1.259, 0.0, 2.67], [1.259, 2.518, 2.67], [3.777, 0.0, 2.67], [3.777, 2.518, 2.67], [2.518, 2.518, 3.561], [2.518, 0.0, 3.561], [5.036, 2.518, 3.561], [5.036, 0.0, 3.561], [-0.006, 1.255, 4.442], [-0.009, 3.781, 4.442], [2.51, 3.775, 4.454], [2.513, 1.257, 4.451], [3.785, 1.254, 5.335], [3.783, 3.778, 5.339], [1.236, 3.781, 5.336], [1.24, 1.265, 5.338], [3.783, 0.0, 6.227], [3.79, 2.512, 6.226], [1.239, 5.038, 6.222], [1.241, 2.525, 6.232], [2.511, 0.005, 7.066], [2.519, 2.524, 7.069], [5.03, 5.04, 7.163], [5.029, 2.527, 7.168], [2.514, 1.266, 7.921], [2.51, 3.782, 7.922], [5.026, 1.269, 8.086], [-0.007, 3.78, 8.092], [1.334, 1.27, 8.898], [1.336, 3.781, 8.899], [3.689, 1.262, 8.904], [3.682, 3.787, 8.904], [1.682, 0.003, 9.714], [1.69, 2.529, 9.71], [3.329, 2.529, 9.715], [3.327, 0.004, 9.724], [1.257, 0.034, 11.037], [1.272, 2.514, 11.034], [3.727, 2.518, 11.048], [3.723, 0.016, 11.058], [0.011, 3.768, 11.896], [2.508, 1.261, 12.113], [4.886, 1.413, 13.733], [2.249, 3.875, 13.752], [3.528, 0.152, 15.691], [3.526, 2.665, 15.743], [1.009, 2.666, 15.781], [1.012, 0.15, 15.769], [2.278, 1.398, 17.893], [4.787, 3.92, 17.898], [2.273, 3.918, 18.057], [4.791, 1.4, 18.059], [1.015, 0.145, 20.182], [3.533, 2.664, 20.183], [3.533, 0.146, 20.186], [1.014, 2.664, 20.185], [2.271, 3.922, 22.366], [4.79, 1.404, 22.368], [2.272, 1.404, 22.475], [4.789, 3.921, 22.494]]}, "structure_relaxed_in_r2scan": {"lattice_angstrom": [[5.035, 0.0, 0.0], [0.0, 5.035, 0.0], [2.19, -1.074, 37.994]], "species": ["Ga", "Ga", "Ga", "Ga", "Ti", "Ti", "O", "O", "O", "O", "C", "C", "C", "C", "C", "C", "C", "C", "C", "C", "C", "C", "C", "C", "C", "C", "C", "C", "C", "C", "C", "C", "C", "C", "C", "C", "C", "C", "C", "C", "C", "C", "C", "C", "C", "C", "C", "C", "C", "C", "C", "C", "C", "C", "C", "C", "C", "C", "C", "C", "C", "C", "C", "C", "C", "C", "C", "C", "C", "C", "C", "C", "C", "C", "C", "C", "C", "C", "C", "C", "C", "C", "C", "C", "C", "C", "C", "C", "C", "C", "C", "C", "C", "C", "C", "C", "C", "C", "O", "O", "O", "O", "Ti", "Ti", "Ga", "Ga", "Ga", "Ga", "Ga", "Ga", "Ti", "Ti", "Ga", "Ga", "Ga", "Ga", "Ga", "Ga", "Ti", "Ti", "Ga", "Ga"], "cartesian_positions_angstrom": [[3.771, 3.779, -13.307], [1.26, 1.259, -13.308], [1.261, 3.778, -13.307], [3.771, 1.259, -13.307], [-0.003, 2.519, -11.17], [2.514, 5.037, -11.041], [1.227, 1.261, -10.162], [3.802, 1.262, -10.163], [3.802, 3.775, -10.164], [1.227, 3.776, -10.162], [4.207, 1.257, -8.842], [0.825, 3.783, -8.84], [0.825, 1.254, -8.84], [4.206, 3.782, -8.842], [1.179, 2.518, -8.022], [3.856, 2.519, -8.019], [3.854, 0.001, -8.025], [1.183, 5.037, -8.021], [2.516, 2.518, -7.211], [2.52, 5.037, -7.205], [0.001, 2.517, -7.036], [-0.001, 0.003, -7.041], [2.519, 3.776, -6.284], [2.52, 1.261, -6.282], [5.037, 1.258, -6.179], [0.0, 3.78, -6.184], [1.275, 1.259, -5.339], [3.764, 3.778, -5.342], [3.764, 1.26, -5.339], [1.273, 3.776, -5.342], [1.271, 2.519, -4.451], [3.764, 2.52, -4.451], [3.765, 5.036, -4.451], [1.271, -0.001, -4.451], [2.518, 2.518, -3.561], [2.518, 0.0, -3.561], [0.0, 2.518, -3.561], [0.0, 0.0, -3.561], [2.518, 3.777, -2.67], [2.518, 1.259, -2.67], [0.0, 3.777, -2.67], [0.0, 1.259, -2.67], [3.777, 1.259, -1.78], [3.777, 3.777, -1.78], [1.259, 1.259, -1.78], [1.259, 3.777, -1.78], [3.777, 2.518, -0.89], [3.777, 5.036, -0.89], [1.259, 2.518, -0.89], [1.259, 5.036, -0.89], [0.0, 0.0, 0.0], [0.0, 2.518, 0.0], [2.518, 0.0, 0.0], [2.518, 2.518, 0.0], [0.0, 1.259, 0.89], [0.0, 3.777, 0.89], [2.518, 1.259, 0.89], [2.518, 3.777, 0.89], [1.259, 3.777, 1.78], [1.259, 1.259, 1.78], [3.777, 3.777, 1.78], [3.777, 1.259, 1.78], [1.259, 0.0, 2.67], [1.259, 2.518, 2.67], [3.777, 0.0, 2.67], [3.777, 2.518, 2.67], [2.518, 2.518, 3.561], [2.518, 0.0, 3.561], [5.036, 2.518, 3.561], [5.036, 0.0, 3.561], [-0.005, 1.258, 4.445], [-0.002, 3.777, 4.445], [2.517, 3.776, 4.455], [2.519, 1.259, 4.457], [3.79, 1.256, 5.346], [3.789, 3.78, 5.341], [1.244, 3.78, 5.339], [1.242, 1.26, 5.338], [3.788, -0.002, 6.238], [3.789, 2.52, 6.23], [1.243, 5.038, 6.229], [1.246, 2.52, 6.227], [2.514, -0.0, 7.075], [2.518, 2.519, 7.072], [5.036, 5.04, 7.176], [5.035, 2.515, 7.17], [2.519, 1.26, 7.928], [2.52, 3.776, 7.932], [5.032, 1.263, 8.104], [-0.003, 3.775, 8.094], [1.338, 1.258, 8.905], [1.334, 3.778, 8.907], [3.695, 1.255, 8.921], [3.699, 3.775, 8.921], [1.691, -0.002, 9.724], [1.694, 2.52, 9.72], [3.333, 2.519, 9.737], [3.333, -0.007, 9.743], [1.265, 0.014, 11.034], [1.276, 2.501, 11.033], [3.725, 2.506, 11.062], [3.725, -0.003, 11.07], [0.021, 3.755, 11.855], [2.492, 1.246, 12.202], [4.878, 1.423, 13.726], [2.182, 3.878, 13.757], [3.445, 0.196, 15.702], [3.443, 2.701, 15.747], [0.921, 2.704, 15.805], [0.93, 0.188, 15.783], [2.199, 1.439, 17.916], [4.694, 3.968, 17.936], [2.184, 3.958, 18.021], [4.714, 1.447, 18.026], [0.928, 0.188, 20.206], [3.444, 2.703, 20.204], [3.443, 0.188, 20.205], [0.928, 2.704, 20.206], [2.186, 3.962, 22.416], [4.706, 1.446, 22.424], [2.188, 1.444, 22.501], [4.704, 3.963, 22.501]]}}], "notes_on_the_results": {"notes": ["the search could add or remove atoms at the chemical potentials given, as if from a reservoir, and the interface energy includes what that gained; had the two crystals been their only source, with pure elements left over, the same cells would give −4.43 J/m², or less if those elements reacted in turn"]}, "run_times": ["structure search with the learned potential PET-MAD, 4 runs (116 to 242 atoms): 1,000 to 2,119 s each on 16 vCPUs (AMD EPYC).", "r²SCAN relaxation in our DFT code (122 atoms): 540 s on 16 vCPUs (AMD EPYC).", "r²SCAN single point in our DFT code (122 atoms): 333 s on 16 vCPUs (AMD EPYC)."]}